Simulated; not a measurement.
{"formula": "Hf2Fe3Sn", "space_group": "P6_3/mmc", "property": "relaxed structure and formation energy", "method": {"name": "r²SCAN", "program": "dft", "known_error": "On magnetic metals in our tests, it missed measured formation enthalpies by 0.08 eV per atom and volumes by 2% on average. Its competing phases and elements may have used any of our builds. Put on one zero, their energies agreed within 0.13 meV per atom in nine of ten, but about one magnetic run in fifty ended in another state."}, "notes": ["A learned potential took the relaxation's first steps, and DFT finished it. No distortion of lower symmetry was looked for, except any that an order of spins or orbitals brings, so the crystal may be unstable against one.", "The values with spin–orbit coupling rest on a further run, with no atom moved and the spins started along c. All the others leave it out.", "The hull is built from a list of measured and predicted phases of these elements, in the same method. Most of those were relaxed by a learned potential and then loosely by DFT, which in a few left the potential's cell as it was.", "In our tests the cohesive energies of 22 transition metals missed by 0.4 eV per atom on average, and a compound carries its elements' errors in proportion.", "The states at the Fermi level are averaged over about 0.1 eV.", "Our list of phases has no other structure of this formula, so none was compared.", "r²SCAN puts the magnetic metals Cr, Fe and Co too low in energy beside many of their compounds, so one that has been made can seem unstable, most of all where that element is among its competing phases. In our tests, the formation energies of CoSb, Co₂P, Zr₂Co, HfCo₂, FeGe, FeSi and Cr₃Si lay about 0.1 to 0.2 eV per atom above measured ones, but those of Pt's alloys with Cr or Fe (CrPt₃, FePt, FePt₃ and Fe₃Pt) lay about as far below. r²SCAN puts grey tin, the reference for Sn, about 0.1 eV per atom too far below white tin, the metal (against the real difference in Mehl et al., arXiv:2010.07168). So a metal's formation energy can be about 0.1 eV too high for each Sn atom, as our fit to measured intermetallics also finds, with a wide scatter. That changes its energy above the hull only where elemental Sn is a competing phase.", "r²SCAN can give a metal moments that are too large, or that the real one lacks, and can choose the wrong order."], "caution": "Some of these results are doubtful; see the notes after them.", "values": {"formation_energy_eV_per_atom": -0.229, "energy_above_hull_meV_per_atom": 36, "cohesive_energy_eV_per_atom": 5.23, "band_gap_eV": 0.0, "states_at_fermi_level_per_eV_per_atom": 0.5, "unenhanced_sommerfeld_coefficient_mJ_per_K2_per_mol_of_atoms": 1.17, "density_g_per_cm3": 11.1, "volume_Å3_per_atom": 16.04, "magnetic_order": "antiferromagnetic", "kind_of_order_is_decided_in_this_method": false, "net_moment_μB_per_formula_unit": 0.0, "formation_energy_with_spin_orbit_eV_per_atom": -0.232, "band_gap_with_spin_orbit_eV": 0.0, "states_at_fermi_level_with_spin_orbit_per_eV_per_atom": 0.48, "dimensions_of_bonding": 3, "is_polar": false, "nearest_neighbours_Å": {"Fe–Fe": 2.39, "Fe–Sn": 2.63, "Hf–Fe": 2.99}, "neighbours": {"Hf": "9 Fe (3 at 2.99 and 6 at 3.00 Å), 3 Sn at 3.02 Å and 4 Hf (1 at 3.09 and 3 at 3.17 Å)", "Fe": "4 Fe (2 at 2.39 and 2 at 2.75 Å), 2 Sn at 2.63 Å and 6 Hf (2 at 2.99 and 4 at 3.00 Å) [icosahedron]", "Sn": "6 Fe at 2.63 Å and 6 Hf at 3.02 Å [icosahedron]"}, "lowest_mixture_of_other_formulas": [{"formula": "Hf3Fe8Sn", "space_group": "R3m", "share_of_atoms": 0.667, "formation_energy_eV_per_atom": -0.201, "structure_is_from": "Alexandria"}, {"formula": "Hf5Sn4", "space_group": "P6_3/mcm", "share_of_atoms": 0.25, "formation_energy_eV_per_atom": -0.436, "structure_is_from": "the Materials Project"}, {"formula": "HfFe2", "space_group": "Fd-3m", "share_of_atoms": 0.083, "formation_energy_eV_per_atom": -0.256, "structure_is_from": "the Materials Project"}], "energy_above_that_mixture_meV_per_atom": 36}, "structure": {"cell": {"a": 5.142, "c": 8.403}, "sites": [["Hf", "4f", "1/3", "2/3", 0.0659], ["Fe", "6h", 0.8216, 0.6432, 0.25], ["Sn", "2a", 0, 0, 0]], "relaxed_in": "r²SCAN", "before_relaxation": {"source": "a calculated one from the Alexandria database", "space_group": "P6_3/mmc", "cell": {"a": 5.118, "c": 8.356}, "sites": [["Hf", "4f", "1/3", "2/3", 0.069], ["Fe", "6h", 0.8208, 0.6416, 0.25], ["Sn", "2a", 0, 0, 0]]}}, "notes_on_the_results": {"notes": ["The formation energy is relative to hcp Hf, ferromagnetic bcc Fe and grey Sn.", "The relaxed crystal is itself among the listed phases, one built by analogy with a form of Hf₂Fe₃Si.", "The magnetic order is undecided, since the lowest states are too close to rank with confidence.", "In its magnetic order, a distortion shifts atoms by up to 0.01 Å, which is averaged out in the structure that is given."]}, "run_times": {"relaxation_and_ground_state": ["The learned potential PET-OMat, first guess at the structure, which DFT may not use (12 atoms): 8 s on 4 vCPUs (AMD EPYC).", "r²SCAN single point, 3 runs (12 atoms, spin-polarised): from 31 s (75 k-points) to 77 s (320 k-points, light settings) on 4 vCPUs, summing to 2.7 min.", "r²SCAN relaxation, 4 runs (spin-polarised): from 20 s (12 atoms, 320 k-points, 6 steps) to 37 s (12 atoms, 320 k-points, 7 steps) on 16 vCPUs, summing to 2.0 min.", "r²SCAN single point, 5 runs (12 atoms, light settings): from 20 s (320 k-points) to 54 s (320 k-points, spin-polarised) on 4 vCPUs, summing to 2.5 min.", "r²SCAN single point, 21 runs (spin-polarised): from 9 s (12 atoms, 8×8×8 k-mesh, light settings) to 2.0 min (12 atoms, 320 k-points, light settings) on 16 vCPUs, summing to 12 min.", "r²SCAN single point with band energies (24 atoms, 300 k-points, bands at 95 k-points, spin-polarised): 66 s on 16 vCPUs (AMD EPYC).", "r²SCAN single point with density of states (24 atoms, 72 k-points, 576-point k-mesh for the density of states, spin-polarised): 21 s on 16 vCPUs (AMD EPYC).", "r²SCAN+SOC single point with density of states (24 atoms, 72 k-points, 576-point k-mesh for the density of states): 2.7 min on 16 vCPUs (AMD EPYC).", "Together these used 5.1 vCPU-hours."]}}